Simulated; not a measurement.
{"formula": "Fe2Rh", "space_group": "Cmcm", "property": "relaxed structure and formation energy", "method": {"name": "r²SCAN", "program": "dft", "known_error": "On magnetic metals in our tests, it missed measured formation enthalpies by 0.08 eV per atom and volumes by 2% on average. Its competing phases and elements may have used any of our builds. Put on one zero, their energies agreed within 0.13 meV per atom in nine of ten, but about one magnetic run in fifty ended in another state."}, "notes": ["A learned potential took the relaxation's first steps, and DFT finished it. No distortion of lower symmetry was looked for, except any that an order of spins or orbitals brings, so the crystal may be unstable against one.", "The hull is built from a list of measured and predicted phases of these elements, in the same method. Most of those were relaxed by a learned potential and then loosely by DFT, which in a few left the potential's cell as it was.", "In our tests the cohesive energies of 22 transition metals missed by 0.4 eV per atom on average, and a compound carries its elements' errors in proportion.", "The states at the Fermi level are averaged over about 0.1 eV.", "A label such as Fe1 counts that element's sites, in the structure's order.", "The formation energy is relative to ferromagnetic bcc Fe and fcc Rh.", "r²SCAN puts the magnetic metals Cr, Fe and Co too low in energy beside many of their compounds, so one that has been made can seem unstable, most of all where that element is among its competing phases. In our tests, the formation energies of CoSb, Co₂P, Zr₂Co, HfCo₂, FeGe, FeSi and Cr₃Si lay about 0.1 to 0.2 eV per atom above measured ones, but those of Pt's alloys with Cr or Fe (CrPt₃, FePt, FePt₃ and Fe₃Pt) lay about as far below.", "The calculation leaves out spin–orbit coupling, which is strong on Rh, and can change or remove the moments, and with them the order and any gap.", "r²SCAN can give a metal moments that are too large, or that the real one lacks, and can choose the wrong order."], "values": {"formation_energy_eV_per_atom": -0.188, "energy_above_hull_meV_per_atom": 9, "cohesive_energy_eV_per_atom": 5.11, "band_gap_eV": 0.0, "states_at_fermi_level_per_eV_per_atom": 0.39, "unenhanced_sommerfeld_coefficient_mJ_per_K2_per_mol_of_atoms": 0.91, "density_g_per_cm3": 9.22, "volume_Å3_per_atom": 12.89, "magnetic_order": "ferromagnetic", "kind_of_order_is_decided_in_this_method": true, "net_moment_μB_per_formula_unit": 7.04, "dimensions_of_bonding": 3, "is_polar": false, "nearest_neighbours_Å": {"Fe–Fe": 2.51, "Fe–Rh": 2.56}, "neighbours": {"Fe1": "6 Fe (2 at 2.51, 2 at 2.93 and 2 at 2.94 Å) and 6 Rh (4 at 2.56 and 2 at 2.60 Å)", "Fe2": "10 Fe (6 at 2.51 to 2.56 and 4 at 2.93 to 2.94 Å) and 4 Rh (2 at 2.57 and 2 at 2.96 Å)", "Rh": "10 Fe (8 at 2.56 to 2.60 and 2 at 2.96 Å) and 4 Rh (2 at 2.94 and 2 at 2.96 Å)"}, "lowest_mixture_of_other_formulas": [{"formula": "Fe5Rh3", "space_group": "Cmmm", "share_of_atoms": 0.667, "formation_energy_eV_per_atom": -0.212, "structure_is_from": "Alexandria"}, {"formula": "Fe3Rh", "space_group": "P4/mmm", "share_of_atoms": 0.333, "formation_energy_eV_per_atom": -0.165, "structure_is_from": "Alexandria"}], "energy_above_that_mixture_meV_per_atom": 9}, "structure": {"cell": {"a": 2.935, "b": 12.592, "c": 4.184}, "sites": [["Fe", "4c", 0, 0.0876, 0.25], ["Fe", "4c", 0, 0.7495, 0.25], ["Rh", "4c", 0, 0.417, 0.25]], "relaxed_in": "r²SCAN", "before_relaxation": {"source": "a calculated one from the Alexandria database", "space_group": "Cmcm", "cell": {"a": 2.957, "b": 12.559, "c": 4.207}, "sites": [["Fe", "4c", 0, 0.0898, 0.25], ["Fe", "4c", 0, 0.7485, 0.25], ["Rh", "4c", 0, 0.4174, 0.25]]}}, "notes_on_the_results": {"notes": ["Another structure of this formula, one from OQMD in space group I4/mmm, lies 5 meV per atom below the crystal. That structure has a formation energy of −0.193 eV per atom and 12.8 Å³ per atom, and is listed with 3 atoms in its primitive cell. On its own mesh of k-points, that structure's gap is zero in r²SCAN."]}, "run_times": {"relaxation_and_ground_state": ["The learned potential PET-OMat, first guess at the structure, which DFT may not use (6 atoms): 13 s on 4 vCPUs (AMD EPYC).", "r²SCAN single point, 10 runs (6 atoms): from 11 s (560 k-points, light settings) to 38 s (1,120 k-points, spin-polarised) on 4 vCPUs (Intel Xeon), summing to 3.5 min.", "r²SCAN single point, 15 runs (12 atoms, spin-polarised): from 5 s (280 k-points, light settings) to 33 s (378 k-points, light settings) on 16 vCPUs, summing to 3.8 min.", "r²SCAN relaxation, 4 runs (spin-polarised): from 8 s (6 atoms, 560 k-points, 6 steps) to 24 s (12 atoms, 324 k-points, 6 steps) on 16 vCPUs, summing to 74 s.", "r²SCAN single point with band energies (6 atoms, 1,120 k-points, bands at 491 k-points, spin-polarised): 9 s on 16 vCPUs (AMD EPYC).", "Together these used 98 vCPU-minutes."]}}